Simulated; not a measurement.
{"material": "amorphous SiO₂/largely crystalline HfO₂ with an oxide layer of 50% Ge and 50% Y", "family": "dipole layers between amorphous silica and largely crystalline hafnia", "design": {"dopant": "Y", "codopant": "Ge", "share": 50}, "added_cations_1e14_per_cm2": {"Ge": 3.63, "Y": 3.63}, "method": "Learned potentials made this structure. NEP89 quenched the two films, and PET-MAD relaxed them, and then, with every mass set to 25 u, melted the middle of the stack at 5000 K, held it at 3200 K for 4.5 ps, cooled it to 1400 K in 9 ps and then to 100 K, and relaxed it. r²SCAN at 500 eV (PAW, Γ point, dipole correction) then relaxed it for up to 12 steps, towards 0.12 eV/Å. Atoms tagged 0 stayed where the potentials put them, and those tagged 2 moved as one body. The undoped stacks' and crystalline oxides' values were calculated beforehand in the DFT code, with the same PAW files. A threshold shift is the vacuum step of a blank, which is the same stack with a layer of HfO₂, less this stack's.", "check_against_measurements": "This method missed its check: for six elements, differences between mean shifts were 0.32 V off, where 0.25 was allowed and predicting no change gives 0.44. That supports a large change's direction, and not its size. The other quantities are unchecked. No measured shift was compared for Ge. Measured with Y alone, in other stacks: −0.14 V for 0.1 nm of its oxide, and −0.22 V for 0.7 nm (Zheng et al., IEEE Transactions on Electron Devices, 2022).", "limits": "There is no silicon channel, gate metal or fixed charge, and the layer was put at the interface by hand. The potentials have no explicit long-range electrostatics. PET-MAD's energies favour large dipoles more than r²SCAN's do, so it probably exaggerates differences between layers. The slab's free faces can set its gap. The melt's height is fixed by an assumed volume for each oxide, which the added thickness mostly repeats.", "note": "This is one small glass. Its step scatters from glass to glass by 0.6 to 1.2 V, depending on the layer, so only the mean of many is a prediction. A state's shares are as the DFT code divides it among the atoms, and another division would give other shares.", "zero_of_the_shifts": "The blank only adds HfO₂ to HfO₂, which should shift nothing, yet its vacuum step lies 0.26 ± 0.05 V from that of the stack with no layer, for an unknown cause. So the zero of these shifts is unsure by about that much, and those from the blank were mostly more negative than the measured ones. This layer's mean shift is negative from the blank and positive from the stack with no layer, so the calculation doesn't show which way it moves a threshold.", "threshold_shift_of_all_cells_V": {"mean": -0.162, "standard_error": 0.073, "cells": 127, "mean_from_the_stack_with_no_layer": 0.098}, "r2SCAN": {"vacuum_step_hafnia_less_silica_eV": 0.177, "slab_gap_eV": 3.122, "highest_filled_state_shares": {"O": 0.96, "Si": 0.0, "Hf": 0.04, "Ge": 0.0, "Y": 0.0}, "lowest_empty_state_shares": {"O": 0.59, "Si": 0.03, "Hf": 0.13, "Ge": 0.17, "Y": 0.08}, "threshold_shift_V": -2.002, "largest_force_left_eV_per_angstrom": 0.119, "dopants": {"Ge": {"effective_coordination_number": 3.93, "oxygen_bond_angstrom": 1.763, "share_of_its_oxygens_on_Si": 0.12, "share_of_its_oxygens_on_Hf": 0.88}, "Y": {"effective_coordination_number": 4.95, "oxygen_bond_angstrom": 2.262, "share_of_its_oxygens_on_Si": 0.65, "share_of_its_oxygens_on_Hf": 0.53}}, "Si_O_Si_bridges": 42, "oxygens_on_one_Si": 12, "O_O_bonds": 0}, "structure_from_the_learned_potentials": {"cell_angstrom": [10.5, 10.5, 29.0], "elements": "O Si O O O O O O Si Si O O O Si O O O Si O O Si O O O Si Si O Si Si Si Si O O O O O O Si Si O Si O Si O O O O O Si Si O O O Si O O O Si O O Si O Si O O Si Si O O O O O Hf O O O Hf O O O O O O O O O Hf O Hf O O O O O O O Hf O O O O O Hf O Hf O O O Hf O Hf Hf Hf O O O Hf O Hf Hf O O O Hf Hf O Hf O Hf O O Hf O O O Hf O Hf Hf Hf O Hf O O O O Ge Y O Y O Ge O O O O O Ge Y Ge O O Y O O O", "tags": "1100001100011111010100011011000110001000100101011100010010010101011010002121112222112222121221221112211112122222121211112112212221221111121221111111111111111111111111", "positions_angstrom": [[9.224, 3.226, 11.784], [0.85, 1.034, 9.232], [7.84, 9.416, 5.629], [8.157, 5.403, 7.418], [1.144, 0.239, 5.876], [3.814, 4.537, 5.616], [6.94, 9.071, 10.262], [6.706, 0.989, 9.681], [5.002, 1.686, 6.151], [2.759, 5.348, 6.579], [5.724, 2.92, 5.406], [3.318, 0.279, 12.199], [4.463, 10.129, 9.805], [7.622, 0.887, 12.992], [6.86, 4.28, 11.548], [4.52, 4.184, 12.398], [7.448, 3.324, 8.927], [8.461, 4.598, 11.419], [1.737, 1.59, 7.998], [6.244, 1.656, 12.617], [8.158, 5.497, 5.791], [0.932, 2.723, 5.678], [3.029, 6.828, 5.998], [8.964, 5.039, 9.919], [8.74, 7.081, 13.331], [9.995, 9.21, 8.681], [9.617, 8.778, 10.194], [0.33, 2.986, 11.613], [6.322, 9.556, 6.195], [4.019, 7.942, 6.613], [8.679, 4.283, 8.469], [5.136, 5.62, 10.037], [8.561, 5.571, 12.719], [1.177, 5.092, 6.478], [6.14, 9.698, 7.813], [0.122, 8.522, 5.633], [0.999, 2.174, 12.87], [4.744, 5.787, 8.475], [5.435, 4.437, 5.86], [9.903, 0.354, 8.731], [5.32, 4.299, 10.995], [5.652, 0.36, 5.535], [0.051, 3.935, 6.256], [5.07, 3.048, 10.008], [9.838, 3.474, 7.65], [1.795, 10.489, 10.093], [8.956, 8.503, 7.669], [3.179, 8.379, 11.187], [3.218, 7.846, 12.71], [6.17, 2.354, 9.036], [4.578, 7.365, 8.05], [5.369, 8.294, 5.781], [9.338, 4.465, 5.302], [8.322, 9.184, 11.103], [8.583, 6.984, 5.391], [2.973, 9.179, 6.522], [0.481, 2.239, 10.2], [1.333, 9.26, 6.48], [5.412, 1.902, 7.697], [1.122, 4.379, 11.638], [9.041, 8.372, 6.047], [8.538, 0.16, 11.84], [1.845, 1.586, 6.378], [2.672, 6.342, 13.02], [5.596, 4.886, 7.422], [3.183, 9.988, 10.788], [6.023, 10.058, 9.373], [3.397, 1.702, 5.969], [10.311, 7.247, 13.533], [3.217, 5.222, 8.162], [0.969, 8.95, 8.036], [6.674, 5.241, 5.161], [6.495, 7.727, 23.412], [2.596, 3.032, 17.24], [10.451, 5.989, 23.786], [9.918, 9.892, 15.075], [5.737, 2.723, 19.388], [7.437, 3.791, 18.891], [2.393, 9.485, 23.833], [5.198, 9.476, 23.782], [2.712, 4.23, 22.009], [10.492, 4.241, 21.822], [4.006, 9.353, 20.131], [9.57, 4.86, 17.588], [2.394, 5.979, 23.827], [7.968, 0.731, 22.021], [6.494, 0.728, 23.409], [7.64, 9.481, 23.839], [9.496, 4.288, 19.504], [10.498, 0.732, 21.826], [7.034, 10.153, 13.884], [10.444, 2.492, 23.776], [2.717, 0.73, 22.018], [2.902, 0.69, 15.008], [5.248, 7.722, 21.824], [7.97, 7.735, 22.028], [3.794, 1.581, 16.676], [7.847, 0.657, 16.403], [1.299, 4.961, 15.054], [5.241, 4.227, 21.816], [2.388, 2.484, 23.828], [5.74, 5.749, 15.468], [6.688, 4.96, 17.374], [7.451, 3.569, 15.929], [7.649, 9.264, 15.599], [0.0, 7.746, 21.833], [1.672, 8.588, 18.918], [7.964, 4.236, 22.016], [3.832, 5.979, 22.299], [7.635, 2.481, 23.827], [9.082, 5.985, 22.312], [1.244, 4.233, 23.406], [1.385, 6.95, 14.589], [5.247, 0.723, 21.821], [5.73, 8.778, 15.775], [5.197, 5.972, 23.778], [5.204, 7.679, 19.671], [10.183, 2.554, 16.099], [2.567, 7.478, 17.551], [8.407, 7.895, 19.261], [5.193, 2.48, 23.775], [9.36, 9.497, 20.106], [4.942, 2.227, 15.016], [1.25, 7.735, 23.416], [1.244, 0.734, 23.41], [3.815, 5.983, 20.092], [3.833, 9.48, 22.304], [7.64, 5.978, 23.837], [9.077, 2.485, 22.302], [6.882, 6.584, 18.458], [10.45, 9.493, 23.797], [3.828, 2.481, 22.298], [0.075, 0.203, 17.747], [8.836, 8.538, 17.3], [3.868, 2.76, 20.089], [0.786, 4.065, 16.883], [2.122, 5.603, 17.719], [6.49, 4.229, 23.404], [10.353, 0.679, 19.705], [9.086, 9.485, 22.316], [2.718, 7.732, 22.021], [2.973, 4.356, 19.199], [9.275, 2.329, 20.107], [9.07, 6.136, 20.142], [4.438, 7.676, 17.897], [1.798, 0.842, 19.696], [2.714, 10.006, 19.121], [2.426, 4.114, 13.21], [3.24, 10.329, 17.496], [1.24, 0.222, 13.836], [8.349, 1.985, 13.98], [10.323, 9.382, 16.715], [4.697, 8.009, 13.44], [3.272, 7.188, 15.583], [2.109, 8.696, 13.575], [0.939, 8.052, 16.31], [6.794, 8.815, 19.692], [8.527, 2.126, 15.792], [6.257, 3.544, 13.966], [4.977, 7.32, 15.152], [7.991, 7.457, 14.701], [8.162, 8.05, 12.198], [4.784, 0.292, 13.794], [4.991, 4.258, 18.213], [5.401, 1.572, 17.939], [0.953, 3.854, 19.097]]}, "structure_after_r2SCAN": {"cell_angstrom": [10.5, 10.5, 29.0], "elements": "O Si O O O O O O Si Si O O O Si O O O Si O O Si O O O Si Si O Si Si Si Si O O O O O O Si Si O Si O Si O O O O O Si Si O O O Si O O O Si O O Si O Si O O Si Si O O O O O Hf O O O Hf O O O O O O O O O Hf O Hf O O O O O O O Hf O O O O O Hf O Hf O O O Hf O Hf Hf Hf O O O Hf O Hf Hf O O O Hf Hf O Hf O Hf O O Hf O O O Hf O Hf Hf Hf O Hf O O O O Ge Y O Y O Ge O O O O O Ge Y Ge O O Y O O O", "tags": "1100001100011111010100011011000110001000100101011100010010010101011010002121112222112222121221221112211112122222121211112112212221221111121221111111111111111111111111", "positions_angstrom": [[9.28, 3.229, 11.764], [0.861, 1.02, 9.231], [7.84, 9.416, 5.629], [8.157, 5.403, 7.418], [1.144, 0.239, 5.876], [3.814, 4.537, 5.616], [6.957, 9.057, 10.265], [6.74, 0.977, 9.658], [5.002, 1.686, 6.151], [2.759, 5.348, 6.579], [5.724, 2.92, 5.406], [3.379, 0.226, 12.163], [4.482, 10.134, 9.76], [7.703, 0.848, 12.93], [6.909, 4.227, 11.498], [4.596, 4.145, 12.39], [7.448, 3.324, 8.927], [8.5, 4.586, 11.405], [1.737, 1.59, 7.998], [6.306, 1.566, 12.541], [8.158, 5.497, 5.791], [0.932, 2.723, 5.678], [3.029, 6.828, 5.998], [8.986, 5.038, 9.904], [8.803, 7.042, 13.315], [9.995, 9.21, 8.681], [9.644, 8.737, 10.176], [0.381, 2.982, 11.585], [6.322, 9.556, 6.195], [4.019, 7.942, 6.613], [8.679, 4.283, 8.469], [5.157, 5.602, 10.029], [8.553, 5.539, 12.716], [1.177, 5.092, 6.478], [6.14, 9.698, 7.813], [0.122, 8.522, 5.633], [1.072, 2.153, 12.81], [4.744, 5.787, 8.475], [5.435, 4.437, 5.86], [9.903, 0.354, 8.731], [5.366, 4.276, 10.979], [5.652, 0.36, 5.535], [0.051, 3.935, 6.256], [5.077, 3.028, 9.997], [9.838, 3.474, 7.65], [1.813, 10.473, 10.075], [8.956, 8.503, 7.669], [3.219, 8.347, 11.104], [3.289, 7.801, 12.625], [6.181, 2.339, 9.033], [4.578, 7.365, 8.05], [5.369, 8.294, 5.781], [9.338, 4.465, 5.302], [8.356, 9.144, 11.089], [8.583, 6.984, 5.391], [2.973, 9.179, 6.522], [0.491, 2.232, 10.174], [1.333, 9.26, 6.48], [5.412, 1.902, 7.697], [1.18, 4.366, 11.583], [9.041, 8.372, 6.047], [8.614, 0.127, 11.773], [1.845, 1.586, 6.378], [2.756, 6.297, 12.923], [5.596, 4.886, 7.422], [3.212, 9.961, 10.75], [6.047, 10.049, 9.372], [3.397, 1.702, 5.969], [10.381, 7.148, 13.48], [3.217, 5.222, 8.162], [0.969, 8.95, 8.036], [6.674, 5.241, 5.161], [6.769, 7.643, 23.246], [2.799, 2.935, 17.12], [10.726, 5.904, 23.619], [10.044, 9.804, 14.964], [5.968, 2.604, 19.272], [7.631, 3.713, 18.731], [2.668, 9.4, 23.667], [5.472, 9.392, 23.616], [2.986, 4.145, 21.843], [10.767, 4.156, 21.656], [4.258, 9.275, 19.965], [9.801, 4.789, 17.454], [2.668, 5.894, 23.66], [8.242, 0.646, 21.855], [6.768, 0.643, 23.243], [7.914, 9.397, 23.672], [9.69, 4.199, 19.358], [10.773, 0.647, 21.659], [7.179, 10.111, 13.841], [10.718, 2.408, 23.61], [2.992, 0.645, 21.851], [3.03, 0.644, 14.912], [5.523, 7.637, 21.658], [8.245, 7.65, 21.862], [3.969, 1.465, 16.6], [8.028, 0.639, 16.325], [1.455, 4.908, 14.962], [5.515, 4.142, 21.65], [2.662, 2.399, 23.661], [5.857, 5.718, 15.357], [6.818, 4.912, 17.282], [7.601, 3.543, 15.831], [7.752, 9.247, 15.58], [0.275, 7.661, 21.667], [1.888, 8.502, 18.849], [8.239, 4.151, 21.85], [4.106, 5.894, 22.133], [7.909, 2.396, 23.661], [9.357, 5.9, 22.146], [1.518, 4.149, 23.239], [1.477, 6.897, 14.519], [5.521, 0.639, 21.655], [5.801, 8.798, 15.63], [5.471, 5.888, 23.611], [5.442, 7.597, 19.51], [10.362, 2.492, 15.931], [2.754, 7.388, 17.47], [8.626, 7.834, 19.189], [5.467, 2.395, 23.608], [9.613, 9.429, 19.95], [5.134, 2.08, 14.975], [1.524, 7.65, 23.249], [1.519, 0.649, 23.244], [4.048, 5.898, 19.939], [4.108, 9.396, 22.138], [7.914, 5.893, 23.67], [9.352, 2.4, 22.136], [7.089, 6.499, 18.39], [10.724, 9.408, 23.63], [4.102, 2.396, 22.132], [0.3, 0.131, 17.597], [8.981, 8.492, 17.216], [4.101, 2.662, 19.951], [0.996, 3.982, 16.788], [2.331, 5.504, 17.612], [6.764, 4.144, 23.238], [10.61, 0.614, 19.561], [9.361, 9.4, 22.15], [2.993, 7.648, 21.854], [3.186, 4.256, 19.1], [9.492, 2.234, 19.944], [9.309, 6.048, 19.994], [4.652, 7.529, 17.734], [2.059, 0.787, 19.509], [2.944, 9.913, 18.983], [2.499, 4.074, 13.147], [3.448, 10.165, 17.332], [1.35, 0.197, 13.786], [8.409, 1.972, 13.894], [10.468, 9.303, 16.602], [4.778, 7.975, 13.335], [3.384, 7.153, 15.469], [2.18, 8.644, 13.498], [1.07, 7.95, 16.253], [7.01, 8.77, 19.542], [8.686, 2.114, 15.696], [6.355, 3.463, 13.918], [5.088, 7.289, 15.061], [8.078, 7.438, 14.686], [8.219, 8.009, 12.178], [4.896, 0.166, 13.744], [5.176, 4.15, 18.094], [5.578, 1.449, 17.848], [1.153, 3.734, 18.957]]}, "run_times": ["melt and quench of 2 cells with the learned potential PET-MAD, 64 runs (166 atoms): 2,985 to 5,822 s each on 4 vCPUs (AMD EPYC, Intel Xeon).", "r²SCAN relaxation, 128 runs (166 atoms): 103 to 894 s each on 16 vCPUs (AMD EPYC, Intel Xeon).", "HSE06 single point, 4 runs (166 atoms): 470 to 863 s each on 16 vCPUs (AMD EPYC, Intel Xeon)."]}